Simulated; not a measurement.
{"formula": "C10H18CaCl2F2N2O4", "space_group": "P2_1", "property": "Bader charges", "method": {"name": "r²SCAN+rVV10, with Bader's analysis of the density", "program": "our DFT code", "known_error": "In our tests on over 100 crystals, our DFT code's and VASP's mean charges of an element differed by 0.01 e in the median, and by about 0.3 e at most, in perchlorates, where our DFT code's match a calculation with all the electrons."}, "notes": ["Sites are numbered by element in the order of the structure's list, and are given only where an element's atoms differ by 0.05 e or more.", "A Bader charge is not an oxidation state: in a salt it's usually smaller, and in an alloy it also counts how the atoms share the space.", "Our own script averages the atoms' charges, and gives any maximum of the density on a bond between two like atoms of a non-metal or metalloid to those atoms.", "The remaining notes are on the crystal's structure and ground state.", "The gap in r²SCAN+rVV10 is typically 20 to 30% too narrow, by our tests."], "caution": "The crystal's structure or ground state is in some doubt; see the notes after the results.", "values": {"mean_charges_e": {"Ca": 1.66, "C": 0.5, "O": -1.28, "N": -1.31, "H": 0.22, "Cl": -0.78, "F": -0.69}, "charges_of_unlike_sites_e": {"C1": 0.2, "C2": 0.96, "C3": 0.34, "C4": 1.57, "C5": 0.08, "C6": -0.01, "C7": 0.36, "C8": 0.02, "C9": -0.02, "C10": 1.52, "H1": 0.1, "H2": 0.48, "H3": 0.08, "H4": 0.03, "H5": 0.49, "H6": 0.61, "H7": 0.02, "H8": 0.61, "H9": 0.62, "H10": 0.01, "H11": 0.03, "H12": 0.02, "H13": 0.61, "H14": 0.1, "H15": 0.0, "H16": 0.05, "H17": 0.1, "H18": 0.04}, "mean_basin_volumes_Å3": {"Ca": 12.3, "C": 8.0, "O": 19.0, "N": 13.3, "H": 5.2, "Cl": 34.4, "F": 16.1}}, "structure": {"cell": {"a": 5.842, "b": 8.927, "c": 16.138, "beta": 97.94}, "sites": [["Ca", "2a", 0.0452, -0.0089, 0.1165], ["C", "2a", 0.0167, 0.4752, 0.5716], ["C", "2a", 0.1121, 0.9946, 0.5015], ["C", "2a", 0.1781, 0.6834, 0.6664], ["C", "2a", 0.2492, 0.8151, 0.8377], ["C", "2a", 0.2267, 0.5656, 0.601], ["C", "2a", 0.3113, 0.4531, 0.3099], ["C", "2a", 0.4432, 0.8133, 0.7829], ["C", "2a", 0.4898, 0.9625, 0.7417], ["C", "2a", 0.4276, 0.4741, 0.6473], ["C", "2a", 0.4647, 0.0758, 0.2837], ["O", "2a", 0.1716, 0.6941, 0.8599], ["O", "2a", 0.2782, 0.0543, 0.2387], ["O", "2a", 0.2949, 0.1175, 0.038], ["O", "2a", 0.3048, 0.8039, 0.0885], ["N", "2a", 0.1711, 0.9456, 0.8602], ["N", "2a", 0.3965, 0.6941, 0.7217], ["H", "2a", -0.0401, 0.3929, 0.6137], ["H", "2a", 0.0474, 0.947, 0.8988], ["H", "2a", 0.0415, 0.6462, 0.7017], ["H", "2a", 0.1291, 0.7917, 0.6381], ["H", "2a", 0.224, 0.0465, 0.8405], ["H", "2a", 0.2736, 0.7013, 0.0699], ["H", "2a", 0.1517, 0.4214, 0.2704], ["H", "2a", 0.3057, 0.224, 0.0261], ["H", "2a", 0.4286, 0.0691, 1.0197], ["H", "2a", 0.3326, 1.0028, 0.7034], ["H", "2a", 0.2854, 0.6239, 0.5482], ["H", "2a", 0.2825, 0.5617, 0.3377], ["H", "2a", 0.4628, 0.8031, 0.1184], ["H", "2a", 0.3668, 0.3748, 0.6775], ["H", "2a", 0.3451, 0.3712, 0.3604], ["H", "2a", 0.4454, 0.9391, 0.3921], ["H", "2a", 0.4014, 0.2792, 0.1755], ["H", "2a", 0.5331, 0.0452, 0.7913], ["Cl", "2a", 0.2032, 0.2928, 0.8073], ["Cl", "2a", 0.2618, 0.4658, 0.0287], ["F", "2a", 0.0719, 1.0907, 0.5602], ["F", "2a", 0.3054, 0.9198, 0.5275]], "relaxed_in": "r²SCAN+rVV10", "starting_structure": "a measured one from the Crystallography Open Database"}, "ground_state": {"method": "r²SCAN+rVV10", "program": "our DFT code", "energy_above_hull_meV_per_atom": 206, "magnetic_order": "none"}, "notes_on_the_results": {"notes": ["The basins leave out 7% of the cell, where the density is under 0.001 electrons per bohr³.", "The remaining notes are on the crystal's structure and ground state.", "The crystal's relaxation moved far from the starting structure.", "Its volume ends 8% smaller than in the measured structure from which it began. The calculation leaves out thermal and zero-point expansion."]}, "run_times": {"this_property": ["Our DFT code, r²SCAN+rVV10 single point with Bader charges (78 atoms, 60 k-points): 80 s on 16 vCPUs (AMD EPYC)."]}}